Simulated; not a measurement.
{"material": "amorphous Hf₇₄Al₁₈La₈ oxynitride with 25% N", "nominal_atomic_percent": {"Al": 6.76, "Hf": 27.8, "La": 3.01, "N": 15.61, "O": 46.83}, "how_its_cells_were_made": "The learned potential PET-MAD-S 1.6 cooled 6 melts of about 101 atoms (starting temperature 4400 to 4500 K) at 97 to 99 K/ps, with its pressure corrected to DFT's, to 45% of their starting temperature, and then to 300 K in a few ps. VASP, in r²SCAN+rVV10 without spin, then relaxed each glass's atoms and volume at 0 K. Springs kept the hot anions from pairing. So fast a quench leaves more disorder than a real glass has, and the composition may really crystallise or unmix.", "cell": "Number 4 of 6. One cell's values scatter about the glass's.", "atoms_in_the_cell": {"Al": 7, "Hf": 29, "La": 3, "N": 16, "O": 49}, "structure": {"method": "A learned potential's quench, last relaxed in r²SCAN+rVV10 by our DFT code.", "cubic_cell_side_angstrom": 10.927, "positions_angstrom": {"Al": [[8.24, 5.75, 1.24], [6.45, 4.26, 5.73], [5.11, 1.53, 6.32], [0.81, 9.37, 6.61], [2.82, 10.79, 4.94], [7.55, 0.72, 1.18], [3.54, 4.14, 5.65]], "Hf": [[9.79, 2.0, 9.83], [8.96, 8.48, 0.74], [5.94, 8.53, 0.4], [1.08, 3.1, 4.27], [0.48, 0.4, 1.44], [0.65, 4.92, 10.85], [2.47, 7.2, 5.29], [0.3, 9.97, 9.46], [7.55, 10.37, 8.89], [0.96, 8.35, 2.15], [6.26, 10.32, 3.54], [7.71, 0.84, 6.01], [10.22, 5.76, 3.97], [2.64, 5.24, 2.47], [5.16, 4.9, 10.71], [9.46, 3.01, 2.01], [9.61, 3.38, 6.91], [9.04, 8.76, 4.08], [1.74, 1.67, 7.29], [10.09, 6.81, 7.25], [6.4, 2.43, 9.18], [3.72, 10.3, 1.68], [8.38, 5.15, 9.33], [1.99, 5.25, 7.98], [10.51, 0.44, 4.43], [7.28, 7.86, 6.45], [2.87, 2.42, 10.49], [2.71, 7.51, 10.33], [4.92, 6.36, 7.87]], "La": [[3.83, 9.92, 8.19], [5.29, 2.73, 2.72], [5.8, 6.64, 3.45]], "N": [[1.4, 1.14, 5.18], [3.59, 5.79, 6.42], [6.96, 8.53, 4.51], [2.45, 9.14, 5.77], [3.02, 3.8, 3.93], [0.02, 1.85, 2.89], [9.19, 7.07, 5.38], [8.31, 3.08, 8.82], [6.09, 1.08, 4.83], [10.14, 5.0, 8.15], [9.97, 3.68, 0.17], [6.22, 0.96, 7.75], [10.54, 4.2, 5.22], [4.87, 2.89, 10.62], [10.87, 9.23, 0.44], [7.61, 8.86, 10.17]], "O": [[2.18, 9.34, 9.75], [10.82, 8.57, 7.96], [5.24, 8.88, 2.27], [10.85, 2.2, 8.02], [9.6, 1.5, 5.86], [4.71, 9.92, 10.64], [7.24, 7.17, 1.53], [1.54, 3.74, 9.39], [3.61, 0.69, 6.35], [8.35, 10.78, 4.29], [6.33, 5.99, 6.21], [3.69, 5.21, 9.2], [0.69, 0.93, 10.34], [9.33, 6.4, 10.92], [6.16, 4.39, 4.03], [7.7, 3.16, 6.17], [2.29, 4.01, 0.81], [4.97, 3.32, 6.31], [2.82, 8.52, 1.21], [5.76, 0.53, 1.84], [9.72, 7.53, 2.53], [7.18, 4.78, 0.23], [1.25, 10.68, 7.7], [9.41, 0.04, 9.05], [9.41, 1.08, 0.83], [10.36, 9.98, 2.85], [3.5, 6.76, 3.6], [8.82, 4.92, 2.67], [1.5, 6.51, 1.1], [7.2, 0.99, 10.34], [1.8, 10.18, 2.63], [2.11, 3.57, 6.59], [3.3, 7.57, 8.36], [7.91, 9.83, 6.94], [4.59, 5.07, 1.75], [1.18, 6.4, 9.5], [4.08, 10.67, 3.7], [7.62, 2.27, 2.13], [2.67, 1.07, 1.07], [5.68, 8.27, 7.63], [8.22, 6.87, 8.1], [7.77, 9.89, 1.8], [10.51, 9.54, 5.39], [0.96, 7.06, 3.85], [6.25, 4.9, 8.82], [0.59, 4.56, 2.74], [3.1, 1.46, 8.75], [4.81, 7.04, 10.59], [1.07, 6.52, 6.57]]}}, "density": {"method": "The volume that VASP's r²SCAN+rVV10 gave after the learned potential's quench.", "known_error": "It was 4% from the measured density (root mean square) in 45 oxide glasses and dense films.", "g_per_cm3": 8.64}, "thermal_conductivity": {"method": "Calculated by the harmonic theory of Allen and Feldman, in r²SCAN+rVV10 without spin, by our plane-wave PAW DFT code. That relaxed the cell's atoms again at its volume, to 0.003 eV/Å, and found its force constants by perturbation theory, at 500 eV and Γ. They were interpolated to 4×4×4 wavevectors, with the long-ranged forces of the Born charges. A mode's diffusivity sums its couplings to the others by the heat flux, and we gave that sum's delta function a Gaussian's standard deviation of 1.1 meV, which is four spacings of the lower half of the modes. The modes have Bose–Einstein statistics, and the structure is frozen at every temperature. Anharmonicity, the long free paths of sound waves, any electrons' heat and a film's interfaces are left out.", "known_error": "It usually reads low, and it failed its check on films. For about 55 bulk oxide glasses at room temperature, it gave a median 0.8 of the measured value, and 0.65 to 1.1 for eight in ten. About a quarter of those were measured as diffusivities, which we multiplied by our own heat capacities. For 19 oxide and nitride films the median was 0.8 too, but that range was 0.5 to 1.6, and it predicted the changes between one laboratory's films no better than assuming none. In–Zn and In–Ga–Zn oxides read 0.45 to 0.75, and no oxide of Hf or Zr could be checked. Other temperatures are nearly unchecked, and the cold values can be much lower still, as Si₃N₄'s was at 100 K.", "at_300_k_w_per_m_k": 0.777, "along_x_y_and_z_at_300_k_w_per_m_k": [0.783, 0.781, 0.769], "by_temperature_w_per_m_k": {"100 K": 0.38, "150 K": 0.522, "200 K": 0.633, "250 K": 0.717, "300 K": 0.777, "400 K": 0.855, "500 K": 0.898, "600 K": 0.924}}, "dielectric_response": {"method": "Perturbation theory in r²SCAN+rVV10 by our DFT code, on a shifted 2×2×2 mesh, with the ions' part from the harmonic modes at Γ. One soft mode can dominate that part in a cell.", "known_error": "These weren't themselves checked against measurements. In 356 oxide cells both constants were a median 2% above those of a method in VASP, whose static constant erred by about 25% against measured oxides. That one was 1.6 to 1.8 times too high for five of nine films with much La or Zr, and only 0.4 to 0.6 of the four highest measured constants, those of Nb₂O₅, SrTa₂O₆, LaLuO₃ and a bismuth borate.", "electronic_dielectric_constant": 4.83, "static_dielectric_constant": 18.4, "mean_born_charges_e": {"Al": 2.93, "Hf": 4.77, "La": 4.36, "N": -3.07, "O": -2.51}}, "run_times": ["r²SCAN+rVV10 relaxation, perturbation theory with a field and Allen–Feldman sums in our DFT code (104 atoms): 1,031 s on 16 vCPUs (AMD EPYC)."]}